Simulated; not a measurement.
{"formula": "Nd2CuO4", "space_group": "I4/mmm", "property": "cell", "units": {"volume": "Å³ per atom", "a": "Å", "c": "Å"}, "notes": ["The measured volume is a single paper's, mostly at room temperature, and other papers' can differ from it by 1 or 2%.", "A calculated cell leaves out zero-point and thermal expansion, unless its method names them.", "The starting structure is a measured one from the Crystallography Open Database, with 7 atoms in the primitive cell.", "Our PAW files hold the 4f electrons of Nd in the core, as those of a trivalent ion, so its 4f moments and levels are left out unless a method treats that shell by name.", "The ground states with a U are in r²SCAN+U (U = 3 eV on Cu).", "Each ground state has the lowest of a few collinear magnetic orders, which needn't be the real crystal's.", "A method without structure_from relaxed the crystal itself. Its time sums all of its runs on this crystal, with any search of magnetic orders. A method with structure_from starts from that ground state, whose runs its time leaves out, and so does one with relaxed_again_from, which then relaxes the crystal by its own method. Runs on elements and free atoms, which many crystals share, are mostly left out too. Machines differ, so like runs' times can differ severalfold. K-points are counted before symmetry."], "notes_on_several_methods": [{"methods": ["PBE in VASP 6.6.1", "BEEF-vdW", "optB86b-vdW", "optB88-vdW", "rev-vdW-DF2", "revPBE+D3", "rVV10", "vdW-DF2", "vdW-DF3-opt2", "revTPSS"], "note": "The ground state's runs didn't search the filling of the open d or f shell, so a state of lower energy, perhaps with a gap, may have been missed."}], "calculated": {"the local density approximation": [{"method": "LDA", "program": "our DFT code", "values": {"volume": 13.02, "a": 3.882, "c": 12.095}, "magnetic_order": "none", "vCPU_hours": 0.11, "longest_run": "Our DFT code, LDA relaxation (7 atoms, 400 k-points, 6 steps): 18 s on 4 vCPUs (Intel Xeon)"}], "GGAs": [{"method": "AM05", "program": "VASP 6.6.1", "values": {"volume": 13.43, "a": 3.924, "c": 12.206}, "magnetic_order": "none"}, {"method": "BLYP", "program": "our DFT code", "values": {"volume": 14.52, "a": 4.025, "c": 12.551}, "magnetic_order": "none", "vCPU_hours": 0.72, "longest_run": "Our DFT code, BLYP single point (14 atoms, 432 k-points, spin-polarised): 61 s on 16 vCPUs (Intel Xeon)"}, {"method": "PBE", "program": "VASP 6.6.1", "values": {"volume": 13.94, "a": 3.975, "c": 12.352}, "magnetic_order": "ferromagnetic, undecided"}, {"method": "PBE", "program": "our DFT code", "values": {"volume": 13.99, "a": 3.977, "c": 12.378}, "magnetic_order": "none", "vCPU_hours": 0.84, "longest_run": "Our DFT code, PBE single point (14 atoms, 504 k-points, spin-polarised): 56 s on 16 vCPUs (Intel Xeon)"}, {"method": "PBEsol", "program": "our DFT code", "values": {"volume": 13.41, "a": 3.922, "c": 12.203}, "magnetic_order": "none", "vCPU_hours": 0.35, "longest_run": "Our DFT code, PBEsol single point (14 atoms, 144 k-points, spin-polarised, light settings): 46 s on 4 vCPUs (Intel Xeon)"}, {"method": "PBEsol", "program": "VASP 6.6.1", "values": {"volume": 13.37, "a": 3.921, "c": 12.179}, "magnetic_order": "none"}, {"method": "revPBE", "program": "our DFT code", "values": {"volume": 14.29, "a": 4.005, "c": 12.469}, "magnetic_order": "none", "vCPU_hours": 0.7, "longest_run": "Our DFT code, revPBE single point (14 atoms, 432 k-points, spin-polarised): 48 s on 16 vCPUs (Intel Xeon)"}, {"method": "RPBE", "program": "our DFT code", "values": {"volume": 14.4, "a": 4.016, "c": 12.504}, "magnetic_order": "none", "vCPU_hours": 0.86, "longest_run": "Our DFT code, RPBE single point (14 atoms, 432 k-points, spin-polarised): 57 s on 16 vCPUs (Intel Xeon)"}], "GGAs with dispersion forces": [{"method": "BEEF-vdW", "program": "VASP 6.6.1", "values": {"volume": 14.14, "a": 4.001, "c": 12.372}, "magnetic_order": "ferromagnetic, undecided"}, {"method": "optB86b-vdW", "program": "VASP 6.6.1", "values": {"volume": 13.64, "a": 3.953, "c": 12.223}, "magnetic_order": "ferromagnetic, undecided"}, {"method": "optB88-vdW", "program": "VASP 6.6.1", "values": {"volume": 13.82, "a": 3.97, "c": 12.277}, "magnetic_order": "ferromagnetic, undecided"}, {"method": "PBE+D3", "program": "our DFT code", "values": {"volume": 13.67, "a": 3.953, "c": 12.249}, "magnetic_order": "none", "vCPU_hours": 0.78, "longest_run": "Our DFT code, PBE+D3 single point (14 atoms, 504 k-points, spin-polarised): 68 s on 16 vCPUs (Intel Xeon)"}, {"method": "rev-vdW-DF2", "program": "VASP 6.6.1", "values": {"volume": 13.67, "a": 3.955, "c": 12.237}, "magnetic_order": "ferromagnetic, undecided"}, {"method": "revPBE+D3", "program": "our DFT code", "values": {"volume": 13.68, "a": 3.959, "c": 12.222}, "magnetic_order": "antiferromagnetic, undecided", "vCPU_hours": 0.86, "longest_run": "Our DFT code, revPBE+D3 single point (14 atoms, 504 k-points, spin-polarised): 60 s on 16 vCPUs (Intel Xeon)"}, {"method": "rVV10", "program": "VASP 6.6.1", "values": {"volume": 14.13, "a": 3.998, "c": 12.376}, "magnetic_order": "ferromagnetic, undecided"}, {"method": "vdW-DF-cx", "program": "VASP 6.6.1", "values": {"volume": 13.48, "a": 3.937, "c": 12.173}, "magnetic_order": "none"}, {"method": "vdW-DF2", "program": "VASP 6.6.1", "values": {"volume": 14.8, "a": 4.062, "c": 12.561}, "magnetic_order": "ferromagnetic, undecided"}, {"method": "vdW-DF3-opt2", "program": "VASP 6.6.1", "values": {"volume": 13.61, "a": 3.949, "c": 12.217}, "magnetic_order": "ferromagnetic, undecided"}], "meta-GGAs": [{"method": "LAK", "program": "VASP 6.6.1", "values": {"volume": 14.1, "a": 3.992, "c": 12.387}, "magnetic_order": "antiferromagnetic"}, {"method": "MS2", "program": "VASP 6.6.1", "values": {"volume": 13.47, "a": 3.934, "c": 12.183}, "magnetic_order": "antiferromagnetic"}, {"method": "revTPSS", "program": "VASP 6.6.1", "values": {"volume": 13.59, "a": 3.946, "c": 12.219}, "magnetic_order": "ferromagnetic, undecided"}, {"method": "r²SCAN", "program": "our DFT code", "values": {"volume": 13.67, "a": 3.949, "c": 12.269}, "magnetic_order": "antiferromagnetic", "vCPU_hours": 5.1, "longest_run": "Our DFT code, r²SCAN relaxation (7 atoms, 400 k-points, spin-polarised, 7 steps): 5.1 min on 16 vCPUs (Intel Xeon)"}, {"method": "r²SCAN", "program": "VASP 6.6.1", "values": {"volume": 13.64, "a": 3.947, "c": 12.258}, "magnetic_order": "antiferromagnetic"}, {"method": "r²SCAN+D3", "program": "our DFT code", "values": {"volume": 13.53, "a": 3.938, "c": 12.214}, "magnetic_order": "antiferromagnetic", "vCPU_hours": 4.3, "longest_run": "Our DFT code, r²SCAN+D3 relaxation (14 atoms, 200 k-points, spin-polarised, 6 steps): 3.9 min on 16 vCPUs (Intel Xeon)"}, {"method": "r²SCAN+D4", "program": "our DFT code", "values": {"volume": 13.57, "a": 3.941, "c": 12.23}, "magnetic_order": "antiferromagnetic", "vCPU_hours": 2.8, "longest_run": "Our DFT code, r²SCAN+D4 relaxation (14 atoms, 200 k-points, spin-polarised, 6 steps): 2.1 min on 16 vCPUs (AMD EPYC)"}, {"method": "r²SCAN+rVV10", "program": "our DFT code", "values": {"volume": 13.52, "a": 3.938, "c": 12.207}, "magnetic_order": "antiferromagnetic", "vCPU_hours": 2.7, "longest_run": "Our DFT code, r²SCAN+rVV10 relaxation (14 atoms, 200 k-points, spin-polarised, 6 steps): 2.7 min on 16 vCPUs (Intel Xeon)"}, {"method": "SCAN", "program": "VASP 6.6.1", "values": {"volume": 13.54, "a": 3.936, "c": 12.234}, "magnetic_order": "antiferromagnetic"}], "functionals with a Hubbard U": [{"method": "r²SCAN+U", "program": "our DFT code", "values": {"volume": 13.7, "a": 3.957, "c": 12.247}, "magnetic_order": "antiferromagnetic", "vCPU_hours": 0.67, "longest_run": "Our DFT code, r²SCAN+U relaxation (7 atoms, 400 k-points, spin-polarised, 7 steps): 29 s on 16 vCPUs (AMD EPYC)"}], "hybrid functionals": [{"method": "B3LYP", "program": "our DFT code", "values": {"volume": 14.1, "a": 3.991, "c": 12.395}, "magnetic_order": "antiferromagnetic", "vCPU_hours": 25, "longest_run": "Our DFT code, B3LYP relaxation (14 atoms, 64 k-points, spin-polarised, 7 steps): 25 min on 16 vCPUs (Intel Xeon)"}, {"method": "HSE06", "program": "our DFT code", "values": {"volume": 13.63, "a": 3.95, "c": 12.23}, "magnetic_order": "antiferromagnetic", "vCPU_hours": 19, "longest_run": "Our DFT code, HSE06 relaxation (14 atoms, 64 k-points, spin-polarised, 7 steps): 20 min on 16 vCPUs (AMD EPYC)"}, {"method": "HSE06+D3", "program": "our DFT code", "values": {"volume": 13.24, "a": 3.919, "c": 12.067}, "magnetic_order": "antiferromagnetic", "vCPU_hours": 15, "longest_run": "Our DFT code, HSE06+D3 relaxation (14 atoms, 64 k-points, spin-polarised, 7 steps): 13 min on 16 vCPUs (Intel Xeon)"}, {"method": "HSEsol", "program": "our DFT code", "values": {"volume": 13.26, "a": 3.914, "c": 12.117}, "magnetic_order": "antiferromagnetic", "vCPU_hours": 23, "longest_run": "Our DFT code, HSEsol relaxation (14 atoms, 64 k-points, spin-polarised, 7 steps): 22 min on 16 vCPUs (Intel Xeon)"}, {"method": "PBE0", "program": "our DFT code", "values": {"volume": 13.63, "a": 3.95, "c": 12.23}, "magnetic_order": "antiferromagnetic", "vCPU_hours": 18, "longest_run": "Our DFT code, PBE0 relaxation (14 atoms, 64 k-points, spin-polarised, 4 steps): 8.8 min on 16 vCPUs (Intel Xeon)"}, {"method": "r²SCAN0", "program": "our DFT code", "values": {"volume": 13.5, "a": 3.938, "c": 12.184}, "magnetic_order": "antiferromagnetic", "vCPU_hours": 20, "longest_run": "Our DFT code, r²SCAN0 relaxation (14 atoms, 64 k-points, spin-polarised, 7 steps): 20 min on 16 vCPUs (Intel Xeon)"}, {"method": "r²SCANh", "program": "our DFT code", "values": {"volume": 13.6, "a": 3.944, "c": 12.234}, "magnetic_order": "antiferromagnetic", "vCPU_hours": 22, "longest_run": "Our DFT code, r²SCANh relaxation (14 atoms, 64 k-points, spin-polarised, 6 steps): 15 min on 16 vCPUs (Intel Xeon)"}]}, "without_a_value": [{"methods": ["r²SCAN in ABINIT"], "why": "Our set-up doesn't run it."}, {"methods": ["r²SCAN-L in VASP"], "why": "Our set-up doesn't run it."}, {"methods": ["OFR2 in VASP"], "why": "Our set-up doesn't run it."}]}